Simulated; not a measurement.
{"formula": "CuCd2GaS4", "space_group": "Cm", "property": "lattice thermal conductivity", "of": {"temperature_K": 300}, "method": {"name": "the phonons' Boltzmann equation with three-phonon, four-phonon and isotope scattering, and wave-like tunnelling between branches, on forces from r²SCAN", "program": "The DFT code, phono3py 4.13 and FourPhonon 1.3, with our own scripts for the force constants", "known_error": "In our test of r²SCAN near 300 K on 7 crystals with such strongly damped phonons, it was typically a factor of 1.4 from the measured value, and mostly too low."}, "notes": ["The crystal is taken as perfectly ordered, and any mixing of its elements on one kind of site, as in a solid solution, would usually lower the conductivity, and greatly if their masses differ widely.", "The conductivity is a mean over directions, for the perfect lattice as it is at 0 K, whether or not that survives to this temperature.", "The force constants were fitted to the forces in 178 randomly displaced supercells, without the long-range forces of Born charges, for which the crystal's gap in r²SCAN is too narrow.", "The strongest bonds set the cubic forces' share, which says little of a loosely held atom.", "The carriers' medians are weighted by the heat that each mode carries, and that of the free path needn't be the product of the other two. These medians follow whichever modes still carry the heat, so more scattering can raise them.", "Branches are counted from the lowest at each wavevector.", "The phonons' mesh has 1,350 wavevectors, and a listed mode's share of the heat is that of all its equivalent wavevectors together. The modes nearest Γ also stand for the longer waves that the mesh misses, so their shares, and those of the lowest frequencies, depend on the mesh. The four-phonon rates are sampled at random, so the lifetime and share of a mode that is scattered mostly that way can be far off.", "Tunnelling between branches is in the conductivity, and is left out of the shares of the heat and of the medians.", "The grains' walls are taken to scatter every phonon. The values by axis within one grain have the bulk crystal's tunnelling.", "An element's sites are numbered in the order in which the structure lists them.", "Wavevectors q are in the reciprocal axes of the conventional cell.", "The remaining notes are on the crystal's structure and ground state.", "r²SCAN puts Cu's and Ag's filled d levels too high, so such a compound's gap is typically 0.6 to 1.1 eV too narrow, and can close."], "caution": "Some of these results are doubtful; see the notes after them.", "values": {"conductivity_W_per_m_K": 2.4, "conductivity_by_axis_W_per_m_K": {"a": 2.3, "b": 3.0, "c": 1.9}, "principal_conductivities_W_per_m_K": [1.9, 2.4, 3.0], "isotopically_pure_conductivity_W_per_m_K": 2.5, "conductivity_in_100_nm_grains_W_per_m_K": 1.5, "conductivity_by_axis_within_one_100_nm_grain_W_per_m_K": {"a": 1.3, "b": 2.0, "c": 1.3}, "frequency_below_which_heat_is_carried_in_100_nm_grains_cm-1": {"50%": 41, "90%": 102}, "percent_of_heat_by_the_lowest_three_branches_in_100_nm_grains": 74, "lattice_thermal_diffusivity_mm2_per_s": 1.4, "isochoric_heat_capacity_MJ_per_m3_K": 1.74, "heat_carriers": {"median_free_path_nm": 44, "median_speed_km_per_s": 1.9, "median_lifetime_ps": 24, "percent_of_heat_capacity_that_carries_half_the_heat": 0.69}, "frequency_below_which_heat_is_carried_cm-1": {"50%": 34, "90%": 81}, "percent_of_heat_by_frequency_cm-1": {"0 to 20": 24, "20 to 40": 40, "40 to 60": 22, "60 to 80": 4, "80 to 100": 3, "100 to 120": 2, "over 120": 4}, "percent_of_heat_by_branch": {"1": 33, "2": 35, "3": 15, "4": 2, "5": 1, "6": 1, "7 to 24": 12}, "modes_that_carry_the_most_heat": [{"branch": 3, "at": "q = (1/5, 0, 0)", "equivalent_wavevectors": 2, "frequency_cm-1": 27, "speed_km_per_s": 5.2, "lifetime_ps": 64, "percent_of_heat": 4.2}, {"branch": 1, "at": "q = (0, 1/15, 0)", "equivalent_wavevectors": 2, "frequency_cm-1": 11, "speed_km_per_s": 2.1, "lifetime_ps": 220, "percent_of_heat": 2.8}, {"branch": 1, "at": "q = (1/5, 0, 0)", "equivalent_wavevectors": 2, "frequency_cm-1": 9, "speed_km_per_s": 1.8, "lifetime_ps": 290, "percent_of_heat": 2.4}, {"branch": 2, "at": "q = (1/5, 1/15, 0)", "equivalent_wavevectors": 4, "frequency_cm-1": 20, "speed_km_per_s": 2.5, "lifetime_ps": 82, "percent_of_heat": 2.3}, {"branch": 2, "at": "q = (1/5, 1/15, −1/9)", "equivalent_wavevectors": 4, "frequency_cm-1": 19, "speed_km_per_s": 2.4, "lifetime_ps": 84, "percent_of_heat": 2.2}, {"branch": 3, "at": "q = (1/5, 1/15, 0)", "equivalent_wavevectors": 4, "frequency_cm-1": 34, "speed_km_per_s": 4.3, "lifetime_ps": 24, "percent_of_heat": 2.1}, {"branch": 2, "at": "q = (0, 1/15, 0)", "equivalent_wavevectors": 2, "frequency_cm-1": 13, "speed_km_per_s": 2.2, "lifetime_ps": 140, "percent_of_heat": 2.1}, {"branch": 2, "at": "q = (1/5, 0, 0)", "equivalent_wavevectors": 2, "frequency_cm-1": 10, "speed_km_per_s": 1.9, "lifetime_ps": 230, "percent_of_heat": 2.0}], "heat_capacity_weighted_anharmonic_linewidth_percent_of_frequency": 4.3, "cubic_forces_at_classical_thermal_displacements_percent_of_harmonic": 22, "four_phonon_percent_of_heat_carrying_phonons_scattering": 23, "tunnelling_percent_of_conductivity": 5}, "structure": {"cell": {"a": 14.671, "b": 3.923, "c": 6.804, "beta": 116.66}, "sites": [["Cu", "2a", 0, 0, 0], ["Cd", "2a", 0.2404, 0, 0.8885], ["Cd", "2a", 0.744, 0, 0.4193], ["Ga", "2a", 0.4957, 0, 0.4688], ["S", "2a", 0.045, 0, 0.6993], ["S", "2a", 0.3212, 0, 0.3088], ["S", "2a", 0.5526, 0, 0.2066], ["S", "2a", 0.8247, 0, 0.8229]], "relaxed_in": "r²SCAN", "starting_structure": "a calculated one from the Alexandria database"}, "ground_state": {"method": "r²SCAN", "program": "dft", "energy_above_hull_meV_per_atom": 74, "magnetic_order": "none"}, "notes_on_the_results": {"notes": ["The direction of the lowest principal value lies 3° from c.", "The conductivity would be 32% higher without four-phonon scattering, and unchanged in the relaxation-time approximation.", "Our own correction for the longest sound waves, which phono3py's mesh samples poorly, gives 13% of the conductivity.", "Tunnelling isn't calculated again for the mean values without four-phonon scattering, with one isotope of each element and in grains, but is held at 0.12 W/(m K).", "By the fitted force constants, the lowest optical mode at Γ is 47 cm⁻¹, moving the atoms mostly along b, with 83% of its kinetic energy on Cd (51% on Cd2 and 32% on Cd1) and 15% on S; and the lowest mode of the waves that double the cell, at the zone-boundary point q = (1, 0, 0), is 32 cm⁻¹, moving the atoms mostly along c, with 56% of its kinetic energy on Cd (33% on Cd1 and 23% on Cd2), 22% on S, 12% on Cu and 10% on Ga. Under 40 cm⁻¹ the fit can be off by tens of cm⁻¹, and can hide a weak instability.", "At 300 K its phonons are strongly damped. Heat then also shifts their frequencies, which is left out, and can change the value by a third or more.", "A separate calculation of its harmonic spectrum, by frozen waves, found no imaginary mode at its own wavevectors."]}, "run_times": {"this_property": ["Drawing of randomly displaced supercells: 1 s on 4 vCPUs (Intel Xeon).", "r²SCAN single point, 182 runs: from 11 s (24 atoms, 28 k-points) to 47 s (40 atoms, 50 k-points) on 16 vCPUs (AMD EPYC), summing to 73 min.", "phono3py and FourPhonon, phonon Boltzmann transport with three-phonon scattering and randomly sampled four-phonon processes, after a fit of force constants to given forces (8 atoms, 1,350 three-phonon q-points): 6.0 min on 16 vCPUs (Intel Xeon).", "Together these used 21 vCPU-hours."]}}